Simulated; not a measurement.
{"formula": "SrBiCuS3", "space_group": "P2_1/m", "property": "dielectric response", "method": {"name": "r²SCAN perturbation theory, at 0 K", "program": "dft", "known_error": "In our tests of r²SCAN on salts of Pb or Bi, without spin–orbit coupling, the static permittivity was typically 17% from the measured one and up to 68% (12 crystals), and no electronic permittivity under 10 was compared with a measurement."}, "notes": ["Our six compounds of Cu had electronic permittivities 15 to 38% too high.", "The indices and the reflectance, at normal incidence, hold well below the gap and above the vibrations, and the polarisability is by Clausius and Mossotti's relation. A single permittivity is a mean over directions, and the single index and the reflectance follow from the mean electronic permittivity. The principal indices are listed lowest first, and the birefringence is their spread.", "Tensors have x along a and y in the plane of a and b, and a Born tensor is that of the atom at its site's listed position, with a row for each direction of the field. An element's sites are numbered in the structure's order.", "The listed frequencies are harmonic, at Γ and transverse, with each degenerate set given once. Stability away from Γ wasn't calculated.", "The remaining notes are on the crystal's structure and ground state.", "The ground state's two gaps alone don't show whether spin–orbit coupling has inverted the bands.", "r²SCAN puts Cu's and Ag's filled d levels too high, so such a compound's gap is typically 0.6 to 1.1 eV too narrow, and can close.", "With spin–orbit coupling a gap in r²SCAN is usually too narrow, unless the bands are inverted, so it needn't be nearer the real one than the gap without."], "caution": "Some of these results are doubtful; see the notes after them.", "values": {"static_permittivity": 30.1, "electronic_permittivity": 7.48, "ionic_permittivity": 22.6, "refractive_index": 2.73, "principal_refractive_indices": [2.444, 2.849, 2.887], "birefringence": 0.442, "reflectance_below_the_gap": 0.216, "electronic_polarisability_Å3_per_formula_unit": 23.2, "static_permittivity_tensor": [[20.0, 0, 6.7], [0, 46.3, 0], [6.7, 0, 24.0]], "electronic_permittivity_tensor": [[6.79, 0, 1.12], [0, 8.12, 0], [1.12, 0, 7.51]], "born_charges_e": [{"site": "Sr", "mean": 2.93, "tensor": [[3.18, 0, -0.62], [0, 2.61, 0], [-0.77, 0, 3.01]]}, {"site": "Bi", "mean": 4.82, "tensor": [[3.83, 0, 1.95], [0, 5.87, 0], [1.66, 0, 4.75]]}, {"site": "Cu", "mean": 0.59, "tensor": [[0.38, 0, 0.2], [0, 0.9, 0], [0.13, 0, 0.49]]}, {"site": "S1", "mean": -2.95, "tensor": [[-2.96, 0, -0.36], [0, -3.65, 0], [-0.29, 0, -2.24]]}, {"site": "S2", "mean": -3.05, "tensor": [[-3.08, 0, -0.59], [0, -3.57, 0], [-0.33, 0, -2.48]]}, {"site": "S3", "mean": -2.35, "tensor": [[-1.35, 0, -0.59], [0, -2.17, 0], [-0.4, 0, -3.52]]}], "infrared_active_frequencies_cm-1": [50, 56, 67, 82, 101, 129, 136, 144, 156, 197, 199, 206, 211, 259, 273], "permittivity_that_each_adds": [1.09, 0.09, 5.99, 0.43, 0.54, 1.88, 4.77, 5.7, 0.82, 0.88, 0.0, 0.27, 0.05, 0.06, 0.06], "other_optical_frequencies_cm-1": [44, 45, 70, 71, 92, 95, 101, 120, 136, 145, 151, 204, 205, 217, 221, 228, 267, 283], "highest_polar_longitudinal_frequency_cm-1": 286}, "structure": {"cell": {"a": 8.471, "b": 3.974, "c": 8.665, "beta": 102.6}, "sites": [["Sr", "2e", 0.178, 0.25, 0.2358], ["Bi", "2e", 0.6661, 0.25, 0.1688], ["Cu", "2e", 0.08, 0.25, 0.5825], ["S", "2e", 0.1057, 0.25, 0.8637], ["S", "2e", 0.5728, 0.25, 0.8331], ["S", "2e", 0.7949, 0.25, 0.4936]], "relaxed_in": "r²SCAN", "starting_structure": "a calculated one from the Alexandria database"}, "ground_state": {"method": "r²SCAN", "program": "dft", "energy_above_hull_meV_per_atom": 15, "magnetic_order": "none"}, "notes_on_the_results": {"notes": ["The k-mesh may be coarse for the vibrations. It wasn't refined further, since a small error in their forces would change the static permittivity by under 4%.", "The least direct gap is only 1.20 eV in r²SCAN, whose gaps are usually too narrow, and spin–orbit coupling is left out, so the electronic permittivity and the figures that follow from it may be far off.", "Of the 22.6 that the ions add to the mean permittivity, 5.99 comes from the vibration at 67 cm⁻¹ (kinetic energy 39% Sr, 23% Cu, 20% S and 18% Bi), 5.70 from that at 144 cm⁻¹ (75% S and 16% Sr) and 4.77 from that at 136 cm⁻¹ (68% S and 29% Sr). The lowest vibration that adds 0.1 or more is at 50 cm⁻¹ (56% Cu and 35% Bi), and adds 1.09. The polar vibrations' mean frequency, weighted by what each adds and taken over inverse squares, is 93 cm⁻¹.", "The lowest optical vibration's kinetic energy is 97% Bi, and the highest one's 97% S.", "Spin–orbit coupling more than halves the gap in r²SCAN, so these values, which leave it out, may be far off.", "The structure's symmetry forbids piezoelectricity.", "The remaining notes are on the crystal's structure and ground state.", "The crystal lies 15 meV per atom above another structure of this formula, one built by analogy with a form of SrLaCuS₃, in space group Pnma."]}, "run_times": {"this_property": ["r²SCAN DFPT Γ-point phonons, permittivity and Born charges with their ground state (12 atoms, 80 k-points, further k-points of its own for the field's response): 97 s on 16 vCPUs (Intel Xeon)."]}}